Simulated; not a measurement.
{"formula": "C17H17ClN2O", "space_group": "P-1", "property": "orbital make-up of the electronic states", "method": {"name": "r²SCAN+rVV10, with Löwdin's projections of the states", "program": "our DFT code", "known_error": "In our tests on 61 crystals, our DFT code and VASP agreed within 0.05 eV on a centre and 1 point on a share nine times in ten, but another choice of orbitals often changes a share by 10 to 60% of itself, and typically moves a centre by 0.1 eV, or by 0.3 for an early metal's d and 0.7 for a metal's p."}, "notes": ["Our DFT code projects the states on free atoms' orbitals, made orthogonal by Löwdin's method, and our own script averages over energy, so counts and shares are approximate.", "A shell's centre is the mean energy of the middle 80% of its filled states, over all its element's atoms, and its marks are the means around their 10% and 90% points. Its count includes its share of the bonds, so a formally empty shell has one too.", "Energies are from the valence-band top, and states are counted down to −12 eV. A shell may have gaps between its marks, so its centre is a mean and needn't be a level. Weight in a distant band can pull a mark far out, and the centre too.", "The shares of the highest filled and the lowest empty state are means over any states that are degenerate with them. Those within 0.3 eV can differ, since a flatter band nearby can outweigh that state.", "The rest of the states lies in shells that aren't named, such as most elements' outer s, or in no orbital, as between the atoms.", "The remaining notes are on the crystal's structure and ground state.", "In a crystal of molecules, the gap in r²SCAN+rVV10 was typically 35 to 45% narrower than by G₀W₀ in our tests."], "caution": "Some of these results are doubtful; see the notes after them.", "structure": {"cell": {"a": 6.835, "b": 9.739, "c": 10.838, "alpha": 88.02, "beta": 85.48, "gamma": 86.29}, "sites": [["C", "2i", -0.0112, 0.3078, 0.154], ["C", "2i", -0.014, 0.4436, 0.1896], ["C", "2i", 0.0207, 0.2318, 0.9462], ["C", "2i", 0.0384, 0.8675, 0.3792], ["C", "2i", 0.0428, 0.1508, 0.7314], ["C", "2i", 0.0727, 0.805, 0.1641], ["C", "2i", 0.0847, 0.2043, 0.2227], ["C", "2i", 0.076, 0.475, 0.2947], ["C", "2i", 0.1765, 0.2371, 0.3266], ["C", "2i", 0.173, 0.373, 0.3646], ["C", "2i", 0.2406, 0.8385, 0.3835], ["C", "2i", 0.2771, 0.7786, 0.1695], ["C", "2i", 0.2772, 0.4104, 0.474], ["C", "2i", 0.3169, 0.7466, 0.9454], ["C", "2i", 0.352, 0.891, 0.8915], ["C", "2i", 0.3612, 0.7955, 0.2821], ["C", "2i", 0.4307, 0.6378, 0.8663], ["H", "2i", 0.0505, 0.0988, 0.5395], ["H", "2i", 0.0871, 0.4761, 0.8648], ["H", "2i", 0.0892, 0.0987, 0.1936], ["H", "2i", 0.0719, 0.5809, 0.3229], ["H", "2i", 0.1994, 0.1319, 0.7387], ["H", "2i", 0.2287, 0.5137, 0.5042], ["H", "2i", 0.2545, 0.156, 0.3779], ["H", "2i", 0.252, 0.3382, 0.5521], ["H", "2i", 0.2775, 0.9702, 0.9502], ["H", "2i", 0.2976, 0.9026, 0.7994], ["H", "2i", 0.3974, 0.6498, 0.7697], ["H", "2i", 0.3988, 0.5347, 0.9011], ["H", "2i", 0.4359, 0.4078, 0.4509], ["H", "2i", 0.4127, 0.3495, 0.1286], ["H", "2i", 0.5097, 0.9058, 0.8835], ["H", "2i", 0.517, 0.7717, 0.2888], ["H", "2i", 0.4651, 0.27, 0.9302], ["O", "2i", 0.2019, 0.2325, 0.9471], ["N", "2i", 0.1017, 0.7252, 0.9552], ["N", "2i", 0.3861, 0.729, 0.0692], ["Cl", "2i", 0.3423, 0.8574, 0.5236]], "relaxed_in": "r²SCAN+rVV10", "starting_structure": "a measured one from the Crystallography Open Database"}, "values": {"filled_shells": {"C 2p": {"electrons_per_atom": 2.8, "centre_eV": -5.14, "lower_mark_eV": -9.4, "upper_mark_eV": -1.5}, "H 1s": {"electrons_per_atom": 0.7, "centre_eV": -5.6, "lower_mark_eV": -9.9, "upper_mark_eV": -3.5}, "O 2p": {"electrons_per_atom": 4.7, "centre_eV": -3.36, "lower_mark_eV": -7.1, "upper_mark_eV": -1.2}, "N 2p": {"electrons_per_atom": 3.6, "centre_eV": -5.48, "lower_mark_eV": -10.7, "upper_mark_eV": -0.6}, "Cl 3p": {"electrons_per_atom": 5.1, "centre_eV": -3.77, "lower_mark_eV": -7.1, "upper_mark_eV": -2.0}}, "shares_within_0.3_eV_of_the_valence_band_top_percent": {"C 2p": 57, "N 2p": 39, "H 1s": 1, "the rest": 3}, "shares_within_0.3_eV_of_the_conduction_band_bottom_percent": {"C 2p": 76, "O 2p": 8, "N 2p": 7, "Cl 3p": 2, "H 1s": 1, "the rest": 6}, "shares_of_the_highest_filled_state_percent": {"C 2p": 58, "N 2p": 38, "H 1s": 1, "the rest": 3}, "shares_of_the_lowest_empty_state_percent": {"C 2p": 76, "O 2p": 7, "N 2p": 7, "Cl 3p": 2, "H 1s": 1, "the rest": 7}}, "ground_state": {"method": "r²SCAN+rVV10", "program": "our DFT code", "energy_above_hull_meV_per_atom": 184, "magnetic_order": "none"}, "notes_on_the_results": {"notes": ["What a shell has below the lowest energy that is counted, as in the 2s bands of N, O and F, is left out, so its count can be short. That limit may run through a band here, so the marks and centres of N 2p may depend on it.", "The remaining notes are on the crystal's structure and ground state.", "Its volume ends 7% smaller than in the measured structure from which it began. The calculation leaves out thermal and zero-point expansion."]}, "run_times": {"this_property": ["Our DFT code, r²SCAN+rVV10 single point with density of states (76 atoms, 36 k-points, 288-point k-mesh for the density of states): 5.0 min on 16 vCPUs (Intel Xeon)."]}}